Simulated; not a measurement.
{"formula": "La3Fe8B6", "space_group": "Fmmm", "property": "electric field gradients and quadrupole couplings", "method": {"name": "r²SCAN", "program": "dft", "known_error": "In our tests on 74 crystals, none a known magnet or with a U, 83 quadrupole couplings lay typically 10% from the measured ones, but small ones can be far off, and in four salts with nearly degenerate d orbitals Fe's Mössbauer splittings were mostly 1.6 to 3 times too large."}, "notes": ["The gradients are for atoms at rest. Vzz is the tensor's principal value of largest size. A coupling is the size of eQVzz/h, for the isotope's tabulated quadrupole moment Q (Stone, IAEA, INDC(NDS)-0833, 2021). A site's number counts its element's sites in the structure's order.", "The gradients are those of the magnetic state, whose order, uneven filling of the orbitals or slight distortion can give a site a gradient or an asymmetry that the structure's symmetry forbids. Where it makes a site's atoms differ, the largest is given. An NQR line leaves out the hyperfine field of that order, which would split it.", "The remaining notes are on the crystal's structure and ground state.", "r²SCAN puts the magnetic metals Cr, Fe and Co too low in energy beside many of their compounds, so one that has been made can seem unstable, most of all where that element is among its competing phases.", "r²SCAN can give a metal moments that are too large, or that the real one lacks, and can choose the wrong order."], "caution": "Some of these results are doubtful; see the notes after them.", "values": {"sites": {"La1": {"Vzz_1e21_V_per_m2": 35.9, "asymmetry": 0.04, "isotope": "139La", "quadrupole_coupling_size_MHz": 179, "highest_NQR_line_MHz": 38.3}, "La2": {"Vzz_1e21_V_per_m2": -26.4, "asymmetry": 0.59, "isotope": "139La", "quadrupole_coupling_size_MHz": 131, "highest_NQR_line_MHz": 27.1}, "Fe1": {"Vzz_1e21_V_per_m2": 2.33, "asymmetry": 0.77}, "Fe2": {"Vzz_1e21_V_per_m2": 5.93, "asymmetry": 0.7}, "Fe3": {"Vzz_1e21_V_per_m2": -6.12, "asymmetry": 0.98}, "B1": {"Vzz_1e21_V_per_m2": 0.21, "asymmetry": 0.01, "Vzz_axis": "along c", "isotope": "11B", "quadrupole_coupling_size_MHz": 0.205, "highest_NQR_line_MHz": 0.102}, "B2": {"Vzz_1e21_V_per_m2": 0.54, "asymmetry": 0.1, "Vzz_axis": "at 87° to its shortest bond (to Fe)", "isotope": "11B", "quadrupole_coupling_size_MHz": 0.533, "highest_NQR_line_MHz": 0.267}}}, "structure": {"cell": {"a": 5.316, "b": 9.671, "c": 16.902}, "sites": [["La", "4a", 0, 0, 0], ["La", "8i", 0, 0, 0.1866], ["Fe", "8f", 0.25, 0.25, 0.25], ["Fe", "8i", 0, 0, 0.4146], ["Fe", "16j", 0.25, 0.25, 0.086], ["B", "8h", 0, 0.335, 0], ["B", "16m", 0, 0.1666, 0.3279]], "relaxed_in": "r²SCAN", "starting_structure": "a guess, made by putting other elements into another crystal's structure, and relaxing or resizing it with learned potentials"}, "ground_state": {"method": "r²SCAN", "program": "dft", "energy_above_hull_meV_per_atom": 121, "magnetic_order": "antiferromagnetic"}, "notes_on_the_results": {"notes": ["By Löwdin's projections, B1's p orbital along the axis of Vzz holds 0.91 electrons, and the two across it 0.99 each on average; B2's p orbital along the axis of Vzz holds 0.89 electrons, and the two across it 0.94 each on average. These counts move charge from anions to cations, so they compare only between sites with like neighbours, and to about 0.03 electron. In our tests an imbalance of under 0.2 electron followed the gradient poorly.", "At La1, La2, Fe1, Fe2 and Fe3, a coarser mesh of k-points may change the gradient by up to a quarter, or by 0.04 × 10²¹ V/m² where it is small.", "Where the asymmetry is near 1, Vzz's sign and axis say little."]}, "run_times": {"this_property": ["r²SCAN single point with electric field gradients, 2 runs (34 atoms, spin-polarised): 2.5 min (240 k-points) and 2.6 min (192 k-points) on 16 vCPUs (Intel Xeon).", "r²SCAN single point (34 atoms, 240 k-points, spin-polarised): 4.0 min on 16 vCPUs (Intel Xeon).", "Together these used 2.4 vCPU-hours."]}}